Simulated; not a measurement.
{"formula": "BaMgMnTe3", "space_group": "Cmcm", "property": "magnetic ordering temperature, exchange couplings and magnons", "method": {"name": "r²SCAN linear response, with a classical Monte Carlo", "program": "The DFT code and UppASD 6.0.2", "known_error": "On insulators it came within a fifth of the measured ordering temperature for 10 of 16 in our first test, but within a quarter for only 3 of 11 in a second, where it gave 0.5 to 5 times the measured one."}, "notes": ["The spins are turned slightly, with all the electrons free to relax, and the energy is mapped on E = −Σ J e·e over pairs of unit vectors, so a positive J favours parallel spins.", "The magnons are from linear spin-wave theory without anisotropy.", "The response is on a k-mesh of 36 points, with 252 empty bands and a smearing of 0.05 eV.", "The Curie–Weiss temperature is much rougher than an ordering temperature, and can have the wrong sign where couplings compete.", "A coupling's neighbours are the number of such pairs that an atom of its first site has, on average.", "With the same couplings, quantum spins S would have mean-field and Curie–Weiss temperatures (S + 1)/S times as large as these classical ones.", "For Cr, Mn, Fe and Ni, r²SCAN's couplings are about 1.1 to 1.7 times too strong (judging by Alaei et al., arXiv:2504.15764). Classical spins order too low, which partly hides that in the temperature.", "The values leave out spin–orbit coupling.", "The remaining notes are on the crystal's structure and ground state.", "Without a U, the gap in r²SCAN+rVV10 of a compound with moments on an open d shell can be several times too narrow.", "With spin–orbit coupling a gap in r²SCAN+rVV10 is usually too narrow, so it needn't be nearer the real one than the gap without.", "r²SCAN+rVV10 can choose the wrong magnetic order, or give one to a crystal that really has none."], "caution": "Some of these results are doubtful; see the notes after them.", "structure": {"cell": {"a": 4.47, "b": 14.937, "c": 11.098}, "sites": [["Ba", "4c", 0, 0.2454, 0.25], ["Mg", "4a", 0, 0, 0], ["Mn", "4c", 0, 0.5301, 0.25], ["Te", "4c", 0, 0.9273, 0.25], ["Te", "8f", 0, 0.3665, 0.5525]], "relaxed_in": "r²SCAN+rVV10", "starting_structure": "a calculated one from the Open Quantum Materials Database"}, "values": {"neel_temperature_K": null, "mean_field_temperature_K": 188, "curie_weiss_temperature_K": -258, "model_keeps_the_order": true, "magnon_bandwidth_meV": 23, "fastest_magnon_speed_km_per_s": 16, "slowest_magnon_speed_km_per_s": 0.39, "mean_spins_with_what_they_induce_μB": {"Mn": 4.91}, "chief_couplings": [{"pair": "Mn–Mn", "distance_Å": 4.47, "neighbours": 2, "spins": "opposed", "J_meV": -19.3}, {"pair": "Mn–Mn", "distance_Å": 5.62, "neighbours": 2, "spins": "parallel", "J_meV": -3.4}, {"pair": "Mn–Mn", "distance_Å": 7.18, "neighbours": 4, "spins": "opposed", "J_meV": -4.2}, {"pair": "Mn–Mn", "distance_Å": 7.8, "neighbours": 4, "spins": "half opposed", "J_meV": -0.6}, {"pair": "Mn–Mn", "distance_Å": 8.88, "neighbours": 4, "spins": "half opposed", "J_meV": -0.5}]}, "ground_state": {"method": "r²SCAN+rVV10", "program": "dft", "energy_above_hull_meV_per_atom": 23, "magnetic_order": "antiferromagnetic"}, "notes_on_the_results": {"notes": ["In this calculation it is an insulator.", "All of one atom's couplings add up to: Mn +48.7 meV. In such a sum each counts as positive where it favours this order. The model fades them out between 7 and 14 Å, and each sum is of the faded ones, though the chief couplings are given whole. In the model, parallel spins lie 58 meV per spin above this order, with the structure held.", "This order isn't quite stable in the model, but cooling it in UppASD finds nothing that is lower by a thousandth of its energy.", "In a classical Monte Carlo (UppASD) it orders at 33 K, against 188 K in mean field. In one direction the order has next to no stiffness, so the Monte Carlo's figure depends much on the shape of the sample that was simulated, and isn't given as a value.", "The remaining notes are on the crystal's structure and ground state.", "The ground state's band edges weren't searched for again with spin–orbit coupling, so its gap with that may be too wide."]}, "run_times": {"this_property": ["r²SCAN single point (24 atoms, 24 k-points, spin-polarised, light settings): 14 s on 16 vCPUs (AMD EPYC).", "r²SCAN single point with exchange couplings (24 atoms, 36 k-points, spin-polarised): 7.6 min on 16 vCPUs (AMD EPYC).", "UppASD, classical Heisenberg Monte Carlo temperature scan with the model's ground state and spin waves (4 spins and 116 couplings per cell, supercells of some thousands of spins): 79 s on 16 vCPUs (AMD EPYC).", "Together these used 2.4 vCPU-hours."]}}